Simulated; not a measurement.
{"material": "amorphous In₂O₃", "defect": "Gd in place of In", "method": "These results are calculated by density functional theory, in the hybrid HSE06 unless a key names another functional. The film is modelled by 6 periodic cells, with no surface, which were chosen from 8 for a low energy and a wide gap. First the learned potential PET-MAD-S 1.6 quenched them from the melt at about 60 K/ps, with springs to keep hot anions from pairing. r²SCAN then aged each by keeping whichever of over 100 local disturbances lowered it, and r²SCAN+rVV10 relaxed it to zero stress. Plain r²SCAN then relaxed its atoms once more. Each site is a random In atom of a cell. The film only relaxes about the defect, and isn't melted or annealed with it, so an impurity that was there during growth may be bonded otherwise. Our plane-wave PAW DFT code relaxed each charge at fixed volume and spin, first in r²SCAN (500 eV) from distorted starts and from the neighbouring charges' structures, and then in HSE06 (450 eV) from the best of those, at the k-point (¼, ¼, ¼), with Γ too for the band edges. Spin–orbit coupling and zero-point motion are left out. Charged cells have Kumagai and Oba's correction, and vertical levels that of Gake et al., both in our own code, with the film's dielectric constants from perturbation theory in r²SCAN, at Γ in one to three of its cells.", "known_error": "In our tests, mostly on vacancies, H and main-group guests in oxides and nitrides, a site's thermodynamic level in HSE06 moved by 0.05 eV in VASP at the same structures (root mean square), by 0.2 in a cell four times as large, and by 0.2 with 60% more starts, which moved a mean of six sites by 0.1. Most hardly moved, and a few by 1 eV or more. Those starts moved HSE06's vertical levels by 0.4 eV, and formation energies in both HSE06 and r²SCAN by 0.2, apart from two sites in Si₃N₄. Where we compared them, HSE06's gaps of such cells lay from about 1.5 eV under measured ones (SiO₂ and AlN) to about 1 over (Nb₂O₅), so whether a level near an edge is in a real film's gap isn't settled.", "check_against_measurements": "In HSE06, eleven vertical levels in amorphous oxides were 0.9 eV from measured absorption, photoemission and detrapping energies (root mean square), which misses our bar of 0.6, though an absorption also has the attraction that these leave out. The error in a change was 1.2 eV, against 2.1 for predicting none. HSE06's thermodynamic levels in two silicate glasses failed against redox potentials in melts: under 80% of pairs were in order, and changes were worse than predicting none. A melt compensates each charge and these cells don't, and the errors follow the defect's charge, by about 1 eV for each unit.", "warnings": ["Where a relaxed state has an unpaired hole on the film's anions, its spin was only tried parallel to the 4f shell's."], "definitions": "A level is the Fermi level at which two relaxed charges are equal in energy, whatever barrier lies between them. A vertical level keeps the atoms of its first charge, and has no attraction between electron and hole. Each method's edges are its own highest filled and lowest empty levels of the same cell with nothing added. They can be tail states, and they and the film's own traps can lie on the miscoordinated atoms that a fast quench leaves. U is the level at which a charge gains an electron less that at which it loses one. It is given only at sites where every carrier is on or beside the defect, and the spin on the Gd changes in both steps with no bond between anions made or broken, so its mean needn't be the difference of the mean levels. A carrier counts as spread if under about half of it lies in a sphere of 15 atoms' volume. So small a cell can't hold a shallow, hydrogen-like state. A state with no unpaired electron is spin-restricted. Each method has its own state of each charge, which is the lowest that it found, except that one with a spread carrier has to be 0.7 eV lower to count, and one with a carrier trapped elsewhere 0.5 eV. Charges that weren't tried can be lower, as the film itself can trap further carriers. A bond is any contact within 0.45 Å of the covalent radii's sum that no third atom bridges at over 80°. Formation energies have the Fermi level at the method's own valence edge, and exchange atoms with hcp Gd and tetragonal In. They leave out what the glass itself gained, where undoing the defect shows a gain. If the Gd held all the change, its formal valence would be the charge plus 3. An atom's spin or share is that in its Voronoi cell.", "charges_tried": ["+1", "0", "−1"], "site": "1 of 6", "place_angstrom": [1.48, 9.78, 8.03], "bonds_of_the_In_that_was_there_in_r2scan": "O at 2.05, O at 2.15, O at 2.15, O at 2.18, O at 2.28, O at 2.43 Å", "the_host_cells_atoms_by_number_of_bonds_in_r2scan": {"In": {"5": 13, "6": 28, "7": 1}, "O": {"3": 12, "4": 51}}, "structure_before_relaxing_made_from_the_r2scan_host": {"lattice_angstrom": [[11.032, 0.12, -0.12], [0.121, 11.403, -0.137], [-0.122, -0.139, 10.785]], "positions_angstrom": {"In1": [1.84, 6.7, 9.29], "In2": [9.65, 4.87, 6.31], "In3": [7.88, 2.33, 7.94], "In4": [6.54, 10.0, 7.52], "In5": [6.27, 4.1, 5.9], "In6": [9.14, 10.82, 5.7], "In7": [10.49, 5.0, 2.98], "In8": [4.71, 3.44, 9.56], "In9": [9.07, 2.32, 4.21], "In10": [7.63, 8.54, 10.56], "In11": [1.3, 7.07, 5.53], "In12": [3.9, 9.38, 10.35], "In13": [7.4, 5.58, 8.67], "In14": [5.98, 8.79, 2.44], "In15": [9.4, 11.39, 9.0], "In16": [10.43, 6.89, 0.0], "In17": [6.09, 0.4, -0.04], "In18": [8.51, 10.86, 2.52], "In19": [4.2, 5.75, 4.13], "In20": [5.63, 0.68, 4.68], "In21": [3.38, 11.33, 2.55], "In22": [8.11, 2.72, 0.98], "In23": [0.84, 10.87, 4.02], "In24": [10.73, 3.53, 9.24], "In25": [0.56, 1.65, 6.93], "In26": [2.47, 4.25, 6.71], "In27": [9.64, 7.98, 3.02], "In28": [0.61, 9.61, 0.47], "In29": [5.18, 3.11, 2.17], "In30": [4.46, 6.92, 7.6], "In31": [0.08, 1.75, 1.26], "In32": [7.37, 5.61, 2.56], "In33": [3.83, 9.44, 5.34], "In34": [2.07, 2.82, 3.87], "In35": [2.38, 7.63, 2.38], "In36": [2.73, 0.99, 10.05], "In37": [7.23, 7.51, 5.22], "In38": [3.84, 1.33, 7.13], "In39": [9.63, 8.28, 7.76], "In40": [2.28, 4.39, 0.65], "In41": [5.04, 6.34, 0.45], "O42": [11.32, 8.32, 9.04], "O43": [1.25, 2.34, 10.48], "O44": [8.19, 3.18, 5.94], "O45": [7.68, 1.35, 9.94], "O46": [2.03, 0.44, 7.96], "O47": [2.35, 4.81, 4.66], "O48": [10.49, 6.82, 6.45], "O49": [4.59, 5.3, 6.25], "O50": [3.22, 8.25, 8.75], "O51": [1.77, 9.74, 2.3], "O52": [2.76, 11.08, 4.61], "O53": [3.21, 3.07, 8.21], "O54": [5.43, 2.2, 6.05], "O55": [7.74, 0.29, 7.35], "O56": [4.25, 8.27, 1.21], "O57": [9.4, 1.28, 2.34], "O58": [3.17, 7.62, 4.33], "O59": [4.07, -0.02, 0.77], "O60": [2.27, 2.23, 5.83], "O61": [5.77, 9.8, 9.49], "O62": [5.76, 6.7, 9.25], "O63": [0.51, 6.91, 3.53], "O64": [2.31, 6.27, 7.27], "O65": [6.32, 3.76, 8.32], "O66": [4.71, 1.2, 9.24], "O67": [3.56, 5.47, -0.8], "O68": [9.75, 8.83, 0.98], "O69": [7.11, 10.25, 1.09], "O70": [8.75, 7.01, 9.4], "O71": [9.45, 6.16, 1.63], "O72": [8.15, 9.0, 6.35], "O73": [1.39, 7.55, 0.58], "O74": [6.29, 4.51, 0.84], "O75": [9.89, 3.36, 0.29], "O76": [3.86, 2.96, 0.55], "O77": [7.71, 0.51, 4.41], "O78": [5.44, 8.33, 6.4], "O79": [8.49, 3.82, 2.78], "O80": [10.48, 10.32, 7.35], "O81": [6.51, 1.6, 1.68], "O82": [0.45, 3.77, 7.38], "O83": [7.8, 9.0, 3.48], "O84": [1.85, 9.01, 6.16], "O85": [5.81, 4.33, 3.77], "O86": [10.61, 3.81, 4.65], "O87": [10.48, 0.92, 5.24], "O88": [7.49, 5.86, 6.55], "O89": [0.61, 5.17, 10.15], "O90": [10.02, 1.73, 8.23], "O91": [4.06, 1.83, 3.42], "O92": [5.01, 10.98, 6.34], "O93": [8.71, 6.36, 4.12], "O94": [8.34, 9.6, 8.96], "O95": [6.86, 7.3, 1.11], "O96": [2.03, 10.34, 10.03], "O97": [5.9, 6.99, 3.65], "O98": [10.11, 9.96, 3.85], "O99": [1.35, 1.07, 2.79], "O100": [1.04, 3.75, 2.24], "O101": [5.05, 10.3, 3.54], "O102": [3.52, 5.69, 2.01], "O103": [8.98, 4.29, 8.34], "O104": [10.66, 11.5, -0.05], "Gd105": [1.48, 9.78, 8.03]}}, "gap_in_hse06_ev": 2.2, "gap_in_r2scan_ev": 1.18, "levels": [{"charges": "+1/0", "above_valence_edge_in_hse06_ev": 0.83, "below_conduction_edge_in_hse06_ev": 1.37, "above_valence_edge_in_r2scan_ev": 0.16, "notes_on_hse06": ["Here the spin changes on the atoms beside the Gd, and hardly on the Gd itself."]}, {"charges": "0/−1", "above_valence_edge_in_hse06_ev": null, "below_conduction_edge_in_hse06_ev": null, "notes_on_hse06": ["Here there is no value, as a carrier is spread over the cell at charge −1."]}], "vertical_levels": [{"from_charge": "+1", "to_charge": "0", "above_valence_edge_in_hse06_ev": 2.97, "below_conduction_edge_in_hse06_ev": -0.77, "notes_on_hse06": ["Here it lies within the conduction band."]}], "states_in_hse06": [{"charge": "+1", "unpaired_electrons": 8, "carriers": "on or beside the defect", "lowest_of_the_charges_tried_at_fermi_levels": "below 0.83 eV", "formation_energy_in_r2scan_ev": -4.56, "correction_included_in_hse06_ev": 0.19, "bonds_of_the_added_Gd": "O at 2.21, O at 2.27, O at 2.34, O at 2.39, O at 2.43, O at 2.44, O at 2.49 Å", "atoms_with_most_spin": [{"atom": "Gd105", "spin": 6.97}, {"atom": "O84", "spin": 0.67, "from_the_added_atom_angstrom": 2.3, "bonds": "In at 2.11, Gd at 2.34, In at 2.43 Å"}, {"atom": "O52", "spin": 0.33, "from_the_added_atom_angstrom": 2.4, "bonds": "In at 2.08, In at 2.10, Gd at 2.43 Å"}], "other_minima": [{"uncorrected_energy_over_this_in_hse06_ev": 0.79, "unpaired_electrons": 8, "carriers": "some trapped elsewhere in the film"}], "unpaired_electrons_tried_in_either_method": [8], "starts": {"HSE06": 3, "r²SCAN": 15}, "largest_force_ev_per_angstrom": 0.024, "relaxed_positions_of_atoms_that_moved_over_0.15_angstrom": {"In7": [10.34, 4.98, 2.85], "In11": [1.18, 6.81, 5.39], "In23": [0.85, 10.69, 4.12], "In33": [4.1, 9.32, 5.23], "In34": [1.64, 2.92, 4.05], "O47": [2.24, 4.88, 4.75], "O52": [2.37, 10.42, 5.55], "O63": [0.44, 6.83, 3.37], "O71": [9.36, 6.17, 1.5], "O84": [0.83, 8.87, 5.72], "O91": [4.19, 1.65, 3.48], "O98": [10.03, 10.0, 3.71], "O99": [1.38, 1.02, 2.99], "O101": [4.88, 10.28, 3.52], "Gd105": [1.56, 9.78, 7.75]}}, {"charge": "0", "unpaired_electrons": 7, "carriers": "on or beside the defect", "lowest_of_the_charges_tried_at_fermi_levels": "above 0.83 eV", "formation_energy_in_r2scan_ev": -4.4, "bonds_of_the_added_Gd": "O at 2.15, O at 2.21, O at 2.26, O at 2.31, O at 2.38, O at 2.46 Å", "atoms_with_most_spin": [{"atom": "Gd105", "spin": 6.98}], "unpaired_electrons_tried_in_either_method": [7], "starts": {"HSE06": 1, "r²SCAN": 13}, "largest_force_ev_per_angstrom": 0.038, "relaxed_positions_of_atoms_that_moved_over_0.15_angstrom": {"O84": [1.81, 9.01, 6.01]}}, {"charge": "−1", "unpaired_electrons": 8, "carriers": "some spread over the cell", "bonds_of_the_added_Gd": "O at 2.17, O at 2.21, O at 2.26, O at 2.31, O at 2.38, O at 2.45 Å", "atoms_with_most_spin": [{"atom": "Gd105", "spin": 6.98}], "unpaired_electrons_tried_in_either_method": [8], "starts": {"HSE06": 2, "r²SCAN": 11}, "largest_force_ev_per_angstrom": 0.007, "relaxed_positions_of_atoms_that_moved_over_0.15_angstrom": {"O84": [1.78, 9.04, 5.97]}}]}